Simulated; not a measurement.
{"formula": "Zr3N4", "space_group": "I-43d", "property": "relaxed structure and ground state", "method": {"name": "PBE+D3", "program": "dft", "in_general": "The crystal is relaxed with density functional theory in a plane-wave PAW code, using PBE+D3, with spin. That is PBE, a GGA functional, with the D3(BJ) correction for dispersion forces. DFT starts from a learned potential's guess (PET-MAD or PET-OMat) where that lies near the starting structure, and from the starting structure too where the guess goes far. A few collinear magnetic orders are tried wherever a moment survives, and the relaxation keeps the starting symmetry unless such an order lowers it. All this is at 0 K, for perfectly ordered crystals, without zero-point energy, spin–orbit coupling or a Hubbard U."}, "values": {"volume_Å3_per_atom": 10.84, "density_g_per_cm3": 7.22, "formation_energy_eV_per_atom": -1.646, "band_gap_eV": 0.77, "least_direct_gap_eV": 0.77, "magnetic_order": "none"}, "structure": {"cell": {"a": 6.72}, "sites": [["Zr", "12a", 0.375, 0, 0.25], ["N", "16c", 0.0698, 0.0698, 0.0698]], "relaxed_in": "PBE+D3", "starting_structure": "a measured one from the Crystallography Open Database", "before_relaxation": {"space_group": "I-43d", "cell": {"a": 6.74}, "sites": [["Zr", "12a", 0.375, 0, 0.25], ["N", "16c", 0.063, 0.063, 0.063]]}}, "measured": ["Measured at an unlisted temperature: a = 6.740 Å (Zerr et al., Nature Materials, 2003; COD 1533301). That crystal was made under high pressure. The relaxed volume is 0.9% smaller. In the measured cell, the relaxed fractional coordinates put every atom within 0.08 Å of its measured place."], "notes_on_the_results": {"notes": ["Relaxed Zr₃N₄: space group I-43d, 14 atoms in the primitive cell, 10.84 Å³ per atom, 7.22 g/cm³", "Neighbours: Zr has 8 N (4 at 2.23 and 4 at 2.43 Å) and 12 Zr (8 at 3.14 and 4 at 3.76 Å). N has 6 Zr (3 at 2.23 and 3 at 2.43 Å).", "Formation energy: −1.646 eV per atom, from hcp Zr (space group P6_3/mmc) and N₂ molecules.", "Magnetism: no moments survive from a start with parallel spins.", "Band gap (PBE+D3): 0.77 eV, direct, at Γ."]}, "run_times": {"this_calculation": ["PBE+D3 single point, 3 runs (14 atoms): from 5 s (4×4×4 k-mesh, spin-polarised) to 10 s (7×7×7 k-mesh) on 4 vCPUs (AMD EPYC), summing to 22 s.", "PBE+D3 relaxation (14 atoms, 5×5×5 k-mesh, 8 steps): 10 s on 4 vCPUs (AMD EPYC).", "PBE+D3 single point with band energies, 2 runs (14 atoms, 6×6×6 k-mesh): 5 s (bands at 2 k-points) and 9 s (bands at 47 k-points) on 4 vCPUs (AMD EPYC).", "s-dftd3, D3 dispersion energies at several volumes (14 atoms): 2 s on 4 vCPUs (AMD EPYC).", "Together these used 3.2 vCPU-minutes."]}}